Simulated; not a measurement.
{"material": "amorphous Si₀.₆La₀.₄O₁.₈ on monolayer WSe₂", "family": "amorphous insulators on monolayer channels", "design": {"channel": "WSe2", "host": "Si", "guest": "La", "share": 0.4, "nitrogen": 0}, "what": "one cell of amorphous Si₀.₆La₀.₄O₁.₈", "formula": "La16O72Si24", "method": "Quenched from the melt with the learned potential PET-MAD, which also gave the vibrations, and relaxed with its cell in r²SCAN (our DFT code). The gap with vibrations is from one snapshot, so its difference from the gap at rest is noisy. A gap is at Γ. It passes over one filled level for every 20 anions, and up to as many empty ones that are spread over fewer than ten atoms. The optical permittivity is from r²SCAN in VASP.", "check_against_measurements": {"summary": "This method failed its check, against 20 barriers for holes by photoemission on MoS₂ and WS₂ of one or more layers. A change of insulator was 1.31 eV off (root mean square), where 0.5 was allowed and predicting no change gives 1.28. The values were 1.0 eV off, and the worst, one each of TiO₂ and ZnO, 2.5 eV. Three changes of channel on silica were 0.95 eV off, against 0.57. Six conduction edges by internal photoemission were from 0.4 eV too low to 1.4 eV too high. These figures are from before hydrogen was tethered to the anions in the melt. The channel's gap, which the barrier for electrons subtracts, is unchecked, as are the density, the permittivity and the bonds.", "properties": {}}, "caveats": ["By our own rule, a cell is partly crystallised if its cations' strongest Bragg peak is over half a perfect crystal's. Glassy ones have 0.15 to 0.4 of it, and some lie between.", "The hybrid's gaps of these glasses can miss those of real films by about 2 eV either way. Silica's is 9.9 eV against a measured 8.9 (Afanas'ev and Stesmans, 2000)."], "quench_ps": 13.8, "partly_crystallised": false, "density_g_cm3": 4.139, "optical_permittivity_zz": 2.949, "gap_ev": {"r2scan": 4.803, "hse06": 5.805, "dielectric_dependent_pbe0": 7.414, "dielectric_dependent_pbe0_with_vibrations": 7.343}, "cations": {"La": {"anions_around": 7.25, "median_bond_angstrom": 2.531}, "Si": {"anions_around": 4.0, "median_bond_angstrom": 1.627}}, "largest_force_left_ev_angstrom": 0.058, "structure_from_learned_potential": {"lattice_angstrom": [[11.751, 0.0, 0.0], [0.0, 11.751, 0.0], [0.0, 0.0, 11.751]], "sites_fractional": [["O", 0.5329, 0.5138, 0.7283], ["O", 0.975, 0.3365, 0.8285], ["O", 0.5604, 0.3935, 0.3628], ["Si", 0.6587, 0.4452, 0.4469], ["O", 0.3351, 0.3345, 0.0098], ["Si", 0.1194, 0.2023, 0.1643], ["Si", 0.3447, 0.6531, 0.5254], ["O", 0.0607, 0.6823, 0.3331], ["Si", 0.9642, 0.7386, 0.0111], ["O", 0.5823, 0.0559, 0.7004], ["O", 0.3796, 0.6696, 0.6612], ["O", 0.7676, 0.4912, 0.7001], ["O", 0.6378, 0.3445, 0.812], ["O", 0.8137, 0.1693, 0.7736], ["O", 0.6419, 0.5814, 0.4756], ["Si", 0.171, 0.7405, 0.3901], ["La", 0.1786, 0.0568, 0.7704], ["Si", 0.9179, 0.2191, 0.8596], ["O", 0.6512, 0.5986, 0.9404], ["Si", 0.2122, 0.3253, 0.9505], ["O", 0.2771, 0.7228, 0.3038], ["La", 0.6611, 0.17, 0.921], ["La", 0.4115, 0.3457, 0.4968], ["Si", 0.3947, 0.7958, 0.332], ["O", 0.081, 0.1907, 0.6522], ["O", 0.6592, 0.7541, 0.6383], ["O", 0.2495, 0.167, 0.1939], ["O", 0.3131, 0.4577, 0.6807], ["La", 0.6962, 0.2961, 0.2413], ["O", 0.1164, 0.2733, 0.0432], ["O", 0.3632, 0.0263, 0.6978], ["O", 0.526, 0.776, 0.0535], ["La", 0.1277, 0.3827, 0.7022], ["O", 0.4421, 0.1602, 0.3825], ["O", 0.7731, 0.4067, 0.3857], ["O", 0.3675, 0.9253, 0.309], ["Si", 0.8507, 0.0321, 0.7928], ["O", 0.1314, 0.5239, 0.1658], ["La", 0.5156, 0.439, 0.9595], ["O", 0.1594, 0.4489, 0.9199], ["O", 0.147, 0.8755, 0.4106], ["La", 0.7387, 0.7813, 0.8364], ["O", 0.8372, 0.9347, 0.7012], ["O", 0.8783, 0.6733, 0.762], ["O", 0.3744, 0.5705, 0.8705], ["Si", 0.7099, 0.6922, 0.524], ["Si", 0.1042, 0.3372, 0.3825], ["La", 0.2565, 0.6103, 0.0392], ["La", 0.9178, 0.0046, 0.064], ["O", 0.5812, 0.9875, 0.0305], ["O", 0.7776, 0.9915, 0.9029], ["O", 0.9496, 0.8317, 0.9096], ["Si", 0.0054, 0.1705, 0.5394], ["O", 0.5591, 0.2681, 0.0694], ["Si", 0.6588, 0.0011, 0.1521], ["Si", 0.8726, 0.5743, 0.6652], ["O", 0.2115, 0.2453, 0.8398], ["O", 0.4562, 0.5723, 0.1102], ["O", 0.0526, 0.643, 0.9675], ["O", 0.9244, 0.5544, 0.2241], ["O", 0.9765, 0.0822, 0.8466], ["O", 0.5474, 0.8521, 0.8446], ["O", 0.871, 0.2246, 0.9871], ["O", 0.2071, 0.687, 0.5141], ["Si", 0.5348, 0.6766, 0.1491], ["La", 0.2653, 0.0752, 0.3685], ["O", 0.9702, 0.8095, 0.1283], ["O", 0.8421, 0.6647, 0.0201], ["O", 0.7662, 0.4513, 0.0712], ["O", 0.7454, 0.8979, 0.1745], ["O", 0.224, 0.7981, 0.0571], ["Si", 0.7324, 0.5818, 0.0485], ["O", 0.7209, 0.788, 0.4272], ["La", 0.3985, 0.1442, 0.0573], ["O", 0.6745, 0.141, 0.3824], ["Si", 0.5521, 0.0773, 0.373], ["O", 0.0035, 0.5341, 0.6626], ["O", 0.4627, 0.1499, 0.8655], ["Si", 0.3969, 0.5497, 0.7372], ["O", 0.9257, 0.897, 0.4335], ["O", 0.5538, 0.0311, 0.2375], ["O", 0.071, 0.2975, 0.2539], ["O", 0.0901, 0.474, 0.3814], ["Si", 0.2423, 0.8969, 0.967], ["O", 0.6707, 0.6402, 0.1625], ["O", 0.3805, 0.9328, 0.9753], ["La", 0.8468, 0.7484, 0.2809], ["O", 0.0778, 0.0685, 0.4686], ["Si", 0.6432, 0.4285, 0.704], ["O", 0.8394, 0.6411, 0.5473], ["O", 0.1886, 0.0231, 0.9762], ["O", 0.499, 0.7367, 0.2672], ["O", 0.8815, 0.1235, 0.5534], ["O", 0.0385, 0.095, 0.1766], ["Si", 0.4632, 0.1243, 0.7267], ["La", 0.7545, 0.9879, 0.5162], ["Si", 0.0439, 0.9317, 0.4908], ["La", 0.9769, 0.4474, 0.0298], ["O", 0.0088, 0.2904, 0.4709], ["La", 0.4897, 0.8802, 0.6423], ["O", 0.4096, 0.7683, 0.471], ["O", 0.7368, 0.1112, 0.1268], ["O", 0.2245, 0.2864, 0.4242], ["O", 0.3779, 0.5391, 0.4669], ["O", 0.0719, 0.9025, 0.6229], ["Si", 0.0513, 0.5529, 0.2737], ["La", 0.0656, 0.7449, 0.7513], ["O", 0.433, 0.2334, 0.6522], ["O", 0.6255, 0.3837, 0.5728], ["Si", 0.5077, 0.8821, 0.9708], ["O", 0.5503, 0.9762, 0.4671], ["O", 0.2095, 0.8527, 0.8376]]}, "structure_after_r2scan": {"lattice_angstrom": [[12.192, -0.046, -0.218], [-0.046, 11.584, -0.124], [-0.218, -0.124, 11.506]], "sites_fractional": [["O", 0.5217, 0.5063, 0.7295], ["O", 0.9775, 0.3333, 0.8333], ["O", 0.5566, 0.3933, 0.3545], ["Si", 0.6484, 0.4498, 0.4452], ["O", 0.332, 0.338, 0.0163], ["Si", 0.1279, 0.198, 0.1577], ["Si", 0.3481, 0.6557, 0.5251], ["O", 0.0686, 0.6807, 0.3326], ["Si", 0.9577, 0.7385, 0.0197], ["O", 0.5718, 0.0678, 0.7212], ["O", 0.3868, 0.6735, 0.6633], ["O", 0.7544, 0.4965, 0.7029], ["O", 0.6367, 0.3436, 0.8122], ["O", 0.8176, 0.1654, 0.7731], ["O", 0.6279, 0.587, 0.4768], ["Si", 0.1786, 0.741, 0.3867], ["La", 0.1795, 0.0599, 0.7697], ["Si", 0.9196, 0.2162, 0.8643], ["O", 0.6523, 0.5946, 0.939], ["Si", 0.2137, 0.3286, 0.95], ["O", 0.2784, 0.7221, 0.2984], ["La", 0.6591, 0.1666, 0.912], ["La", 0.4119, 0.3481, 0.4896], ["Si", 0.3948, 0.795, 0.3293], ["O", 0.0715, 0.1888, 0.6554], ["O", 0.6602, 0.7654, 0.6334], ["O", 0.2539, 0.1688, 0.195], ["O", 0.3026, 0.4649, 0.6746], ["La", 0.6959, 0.3011, 0.2371], ["O", 0.1214, 0.2709, 0.0369], ["O", 0.3597, 0.034, 0.6943], ["O", 0.5339, 0.7735, 0.0574], ["La", 0.1207, 0.3873, 0.6991], ["O", 0.4425, 0.1548, 0.381], ["O", 0.7625, 0.4198, 0.39], ["O", 0.3701, 0.9259, 0.3044], ["Si", 0.8537, 0.0273, 0.7937], ["O", 0.1351, 0.5196, 0.1662], ["La", 0.5072, 0.4328, 0.9565], ["O", 0.1605, 0.4534, 0.9206], ["O", 0.1519, 0.8773, 0.4083], ["La", 0.7336, 0.7753, 0.8401], ["O", 0.844, 0.9319, 0.6942], ["O", 0.8708, 0.6739, 0.7642], ["O", 0.3727, 0.5711, 0.8731], ["Si", 0.7046, 0.6957, 0.5199], ["Si", 0.1118, 0.3333, 0.3828], ["La", 0.2573, 0.6086, 0.0445], ["La", 0.9059, 0.0063, 0.0755], ["O", 0.5849, 0.9853, 0.0254], ["O", 0.7771, 0.9882, 0.8991], ["O", 0.9405, 0.8342, 0.9191], ["Si", 0.005, 0.1698, 0.5331], ["O", 0.5614, 0.2703, 0.0699], ["Si", 0.6587, 0.9993, 0.1531], ["Si", 0.8609, 0.5717, 0.6653], ["O", 0.2136, 0.2525, 0.8318], ["O", 0.4573, 0.5689, 0.1092], ["O", 0.0425, 0.6435, 0.9744], ["O", 0.9359, 0.5418, 0.2271], ["O", 0.9756, 0.0779, 0.8539], ["O", 0.5499, 0.8417, 0.8419], ["O", 0.8753, 0.225, 0.9935], ["O", 0.2158, 0.6882, 0.5124], ["Si", 0.5373, 0.6723, 0.1526], ["La", 0.2661, 0.0715, 0.3689], ["O", 0.9685, 0.8112, 0.1404], ["O", 0.8369, 0.6671, 0.0323], ["O", 0.771, 0.4487, 0.0741], ["O", 0.7455, 0.8985, 0.1799], ["O", 0.2342, 0.8023, 0.0596], ["Si", 0.7317, 0.5777, 0.0508], ["O", 0.7234, 0.7863, 0.4183], ["La", 0.402, 0.1435, 0.0637], ["O", 0.67, 0.1438, 0.3827], ["Si", 0.5524, 0.0771, 0.3736], ["O", 0.9862, 0.5291, 0.664], ["O", 0.4548, 0.1668, 0.8727], ["Si", 0.3919, 0.5507, 0.737], ["O", 0.9329, 0.8893, 0.4249], ["O", 0.5551, 0.0256, 0.2353], ["O", 0.0775, 0.292, 0.2505], ["O", 0.1041, 0.4725, 0.3858], ["Si", 0.2527, 0.8994, 0.9672], ["O", 0.6679, 0.6322, 0.1673], ["O", 0.3887, 0.9223, 0.9663], ["La", 0.8537, 0.7365, 0.2841], ["O", 0.077, 0.0685, 0.4627], ["Si", 0.6348, 0.4299, 0.7049], ["O", 0.8274, 0.6386, 0.545], ["O", 0.2202, 0.0348, 0.9769], ["O", 0.4972, 0.7337, 0.271], ["O", 0.8832, 0.1266, 0.5338], ["O", 0.0524, 0.0865, 0.1647], ["Si", 0.4539, 0.1354, 0.7321], ["La", 0.7617, 0.9846, 0.5024], ["Si", 0.0479, 0.9298, 0.4841], ["La", 0.9775, 0.4426, 0.031], ["O", 0.0173, 0.2933, 0.4697], ["La", 0.4939, 0.8876, 0.6439], ["O", 0.4081, 0.7735, 0.472], ["O", 0.7338, 0.1119, 0.1291], ["O", 0.226, 0.2803, 0.4301], ["O", 0.3805, 0.542, 0.4611], ["O", 0.0729, 0.9034, 0.6198], ["Si", 0.0606, 0.5479, 0.2756], ["La", 0.0465, 0.7549, 0.7569], ["O", 0.4318, 0.2441, 0.653], ["O", 0.6173, 0.3847, 0.5698], ["Si", 0.5116, 0.8753, 0.9691], ["O", 0.5586, 0.9772, 0.4709], ["O", 0.1992, 0.8561, 0.8398]]}, "run_times": ["r²SCAN and HSE06 on the channel in our DFT code, 2 runs (3 to 12 atoms): 24 to 45 s each on 16 vCPUs (AMD EPYC, Intel Xeon).", "melt, quench and vibrations of the glass with PET-MAD, 6 runs (112 atoms): 1,949 to 2,708 s each on 4 vCPUs (AMD EPYC).", "r²SCAN relaxation of the glass in our DFT code, 6 runs (112 atoms): 209 to 543 s each on 16 vCPUs (AMD EPYC).", "levels of the glass in our DFT code, once with HSE06 and twice with dielectric-dependent PBE0, 6 runs (112 atoms): 307 to 638 s each on 16 vCPUs (AMD EPYC).", "melt and quench of the film with PET-MAD, 16 runs (138 atoms): 1,611 to 3,012 s each on 4 vCPUs (AMD EPYC).", "relaxation of the sheet on the film with PET-MAD and D3, 16 runs (174 atoms): 402 to 832 s each on 4 vCPUs (AMD EPYC).", "r²SCAN+rVV10 relaxation of the stack in our DFT code, 16 runs (174 atoms): 75 to 143 s each on 16 vCPUs (AMD EPYC, Intel Xeon)."]}